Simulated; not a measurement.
{"what": "the In 3d, Si 2p and O 1s XPS lines at a defect", "defect": "In in place of Si", "passivant": "H", "place": "3.6 Å into the Si from interface 1, Si(001) under SiO₂", "stack": "SiO₂ on Si(001)", "series": ["XPS lines: H beside an impurity on one Si site of Si (at Si102) in a stack of SiO₂ on Si(001), by the impurity"], "model": "The clean cell has 258 atoms and is 12.2 × 12.2 Å in the plane. It repeats 18 Å of Si and 12 Å of amorphous SiO₂, with no vacuum. In the plane the Si has r²SCAN's lattice constant (a = 5.444 Å). The film is one small, fully bonded network of about 2.3 g/cm³, which stands in for the glass. The channel's atoms with one, two and three bonds to O number 2, 6 and 2 at interface 1, and 4, 5 and 2 at interface 2. The cell is one of 48 networks that were annealed by switching bonds under a model of springs, with six H atoms on chosen sorts of site. The learned potential PET-MAD relaxed the lowest, and r²SCAN chose among eight for a low energy, a clean gap, a small field in the channel and a usual density. The cell was aged until 47 anneals and pushes with PET-MAD proposed nothing that r²SCAN put 0.01 eV lower. r²SCAN then relaxed its atoms and its period. A real interface has many local structures, and this is only one.", "method": "XPS binding energies by ΔSCF in VASP 6.6.1, with plane waves to 420 eV and PAW potentials, in the screened hybrid HSE06, the meta-GGA r²SCAN and the GGA PBEsol, each self-consistent. A binding energy is the total energy with one core electron taken from one atom, less the ground state's, with the atoms held. The valence electrons relax about the hole. The hole is spherical and has no spin, and the other core electrons are frozen, so there are no multiplets, spin–orbit splittings, satellites or widths. The structures were relaxed beforehand in our DFT code's HSE06. The runs have the one k-point (¼, ¼, ¼). The electron leaves the cell, and the hole's periodic images are removed by this study's own solution of Komsa and Pasquarello's model, with the layers' calculated optical permittivities. That leaves a lone hole at its nearest interface, with the thick layer on each side going on for ever, and with any layer of under 8.5 Å between them as it is. No layer has free carriers. The defect has the lowest form that a search found near its site, from starts that were built by rule or proposed by learned potentials. It's named as it was built, and its bonds show what it became. Only a few of the added and near atoms have a hole. Most near ones were picked for a bond to an added atom or for the largest change of their potential in our DFT code, so they aren't typical. Each charge has the spin that a search for lower electronic states found in our DFT code, and keeps it with the hole. Of the charges that stayed at the defect, those given are up to three that HSE06 has lowest as the Fermi level crosses the gap of Si, with the one at its top, and the neutral one of a bare O vacancy. None under −4 was tried, and those over +4 only for some impurities and added protons. The defect's own images are removed by that model too, with static permittivities, and its cell is lined up with the clean stack at the far atoms. The PAW files are H, In_d, O and Si_GW. VASP's warning from BRMIX comes once, as a charged cell's run starts from neutral atoms' densities, and is harmless there. Where mixing didn't settle, a run went on by direct minimisation, and any error from FEXCP is that first try's.", "known_errors": "Against measurements, this study's HSE06 values (r²SCAN's at metals) were off on average by 0.32 eV (28.4%) in 55 shifts of atoms at interfaces or defects (with the right sign in 50 of the 51 of 0.3 eV or more), 0.33 eV (12.1%) in 16 shifts between layers (with the right sign in 16 of the 16 of 0.3 eV or more) and 0.42 eV (42% of a typical shift of 1 eV) in 38 lines counted from another element's or from a metal's Fermi level. Our marks are 25% with nine right signs in ten for each of the first two groups, and 0.5 eV for the third. By those, the first misses. Without GeO₂'s values, whose miss led us to change Ge's PAW file, the first group was 0.29 eV (26.6%) off, and the first misses. 49 more measured values have no calculated one. A measured peak's assignment to a bonding is itself often inferred, and some were measured on another shell, as Ga's and Ge's 3d. Of the shifts in the first two groups, In's 2 were 0.20 eV (41%) off, too small; Si's 36 were 0.20 eV (10.8%) off; O's 12 were 0.50 eV (32.1%) off. As a test of the frozen core, HSE06's shifts between gas molecules were set against all-electron ΔSCF in PySCF: In 3d was, in one shift, within 0.01 eV (1%); Si 2p was, on average over 5 shifts, 0.26 eV (12%) too large; O 1s was, on average over 15 shifts, 0.02 eV (1%) off. In r²SCAN, a cell of twice the area moved six shifts in three clean stacks by up to 0.04 eV (4% of a shift of 1 eV), and a 4 × 4 mesh of k-points by up to 0.01. A shift between two layers includes this model's interface dipole. Its error can only be judged from the band offsets, which have the functional's own error too. In our DFT code's HSE06 its barrier for holes from Si into amorphous SiO₂, as a mean over its interfaces, is 0.74 eV (17%) under the median of 4 laboratories' measurements. Over this study's defects the size checks average 0.02, 0.03 and 0.07 eV at charges 0, ±1 and ±2 (about 9, 3 and 6% of the initial-state changes), though far-reaching forms have none. At ±3 and ±4, where few have one, the correction for the defect's images averages 0.4 eV (25%). No higher charge has one, so those are the least sure. ", "conventions": "A shift is positive where the binding energy is higher, and counts from a layer's mean line in the clean stack: Si 2p from that of the Si and O 1s from that of the amorphous SiO₂. A mean line is that of the layer's regular inner atoms, with their mean initial state and the mean screening of up to three of them. A shift's initial-state part is that of the core's Kohn–Sham level in the ground state, and its final-state part is the rest, which comes from how the hole is screened. Each binding energy is calculated as a difference from the same line in a gas, and put on an absolute scale by the measured Si 2p at 107.3 eV in SiH₄ (as given in Ozaki, arXiv:1607.05544, 2016) and O 1s at 539.9 eV in H₂O (as given in Huang, J. Chem. Theory Comput., 20, 7990, 2024). A shift uses no measured value. The valence edge of Si is its bulk's, at the layer's middle in the clean stack, in each functional's own bands, and a crystal's includes spin–orbit coupling. Its distance from this cell's last filled level is our DFT code's, with r²SCAN's for PBEsol. A measurement from the Fermi level is higher by that level's height over the edge. An IAO charge is an atom's charge in our DFT code's intrinsic atomic orbitals, in HSE06, without the hole. Atoms keep their numbers in the clean stack. A depth counts from the plane that divides two layers, which an interface's own atoms can lie on either side of. Both interfaces are Si(001) under SiO₂. Added atoms follow the last. A change is an atom's binding energy with the defect, less its own in the clean stack. Places in Å count from the defect's centre, with z across the layers.", "mean_lines_of_the_clean_stack": [{"line": "Si 2p", "layer": "Si", "inner_atoms": 90, "of_which_a_hole_counts_in_the_mean": 1, "shift_eV": "the zero", "Si 2p binding energy from the valence edge of Si, eV": {"HSE06": 99.15, "r²SCAN": 99.29, "PBEsol": 99.62}, "standard_deviation_of_their_initial_state_shifts_in_PBEsol_eV": 0.07, "slope_of_the_layer's_initial_state_shifts_along_z_in_PBEsol_eV_per_nm": 0.03, "part of the line that is screening by the other layers, in the continuum model, eV": 0.02}, {"line": "Si 2p", "layer": "amorphous SiO₂", "inner_atoms": 23, "of_which_a_hole_counts_in_the_mean": 3, "shift_eV": {"HSE06": 4.09, "r²SCAN": 4.21, "PBEsol": 3.82}, "Si 2p binding energy from the valence edge of Si, eV": {"HSE06": 103.24, "r²SCAN": 103.5, "PBEsol": 103.43}, "standard_deviation_of_their_initial_state_shifts_in_PBEsol_eV": 0.13, "slope_of_the_layer's_initial_state_shifts_along_z_in_PBEsol_eV_per_nm": 0.11, "part of the line that is screening by the other layers, in the continuum model, eV": -0.22}, {"line": "O 1s", "layer": "amorphous SiO₂", "inner_atoms": 42, "of_which_a_hole_counts_in_the_mean": 3, "shift_eV": "the zero", "O 1s binding energy from the valence edge of Si, eV": {"HSE06": 532.3, "r²SCAN": 532.63, "PBEsol": 532.79}, "standard_deviation_of_their_initial_state_shifts_in_PBEsol_eV": 0.1, "slope_of_the_layer's_initial_state_shifts_along_z_in_PBEsol_eV_per_nm": 0.11, "part of the line that is screening by the other layers, in the continuum model, eV": -0.22}], "the_same_atoms_in_the_clean_stack": [{"atom": "Si111", "place": "2.4 Å into the Si from interface 1", "bonds_angstrom": {"Si122": 2.326, "Si102": 2.365, "Si101": 2.371, "Si130": 2.379}, "iao_charge": -0.18, "Si 2p shift, eV": {"HSE06": -0.19, "r²SCAN": -0.2, "PBEsol": -0.19}, "parts_of_PBEsol's_shift_eV": {"initial_state": -0.29, "final_state": 0.1}}, {"atom": "Si91", "place": "5.1 Å into the Si from interface 1", "bonds_angstrom": {"Si109": 2.329, "Si81": 2.339, "Si102": 2.356, "Si90": 2.363}, "iao_charge": 0.0, "Si 2p shift, eV": {"HSE06": -0.01, "r²SCAN": -0.01, "PBEsol": -0.02}, "parts_of_PBEsol's_shift_eV": {"initial_state": -0.04, "final_state": 0.02}}, {"atom": "O197", "place": "0.4 Å into the amorphous SiO₂ from interface 1", "bonds_angstrom": {"Si158": 1.604, "Si130": 1.631}, "bond_angles_degrees": [129], "iao_charge": -0.9, "O 1s shift, eV": {"HSE06": -1.01, "r²SCAN": -1.03, "PBEsol": -1.0}, "parts_of_PBEsol's_shift_eV": {"initial_state": -0.16, "final_state": -0.84}}], "with_the_defect": [{"charge": "0", "net_spin_moment_mu_B": 0, "Fermi levels at which our DFT code's HSE06 has it lowest of the charges that stayed at the defect, in eV over the valence edge of Si where that layer comes nearest, in a gap of 1.13 eV": [0.0, 1.13], "place": "3.2 Å into the Si from interface 1", "new_bonds_angstrom": {"Si91–In259": 2.52, "Si94–In259": 2.5, "Si111–H260": 1.51, "Si114–In259": 2.53, "In259–H260": 1.98}, "atoms_with_a_hole": [{"atom": "In259", "which": "added", "place": "3.9 Å into the Si from interface 1", "bonds_angstrom": {"H260": 1.981, "Si94": 2.501, "Si91": 2.52, "Si114": 2.53}, "iao_charge": 0.12, "In 3d binding energy from the valence edge of Si, less that of gaseous InCl₃ from the vacuum, eV": {"HSE06": -9.72, "r²SCAN": -9.44, "PBEsol": -9.18}}, {"atom": "Si111", "which": "bonded to the added H", "place": "2.2 Å into the Si from interface 1", "bonds_angstrom": {"H260": 1.51, "Si122": 2.32, "Si101": 2.342, "Si130": 2.345}, "iao_charge": -0.04, "Si 2p shift, eV": {"HSE06": 0.19, "r²SCAN": 0.17, "PBEsol": 0.11}, "parts_of_PBEsol's_shift_eV": {"initial_state": -0.1, "final_state": 0.21}, "change_eV": {"HSE06": 0.38, "r²SCAN": 0.37, "PBEsol": 0.29}, "parts_of_PBEsol's_change_eV": {"initial_state": 0.19, "final_state": 0.1}}, {"atom": "Si91", "which": "bonded to the added In", "place": "5.2 Å into the Si from interface 1", "bonds_angstrom": {"Si109": 2.308, "Si81": 2.324, "Si90": 2.339, "In259": 2.52}, "iao_charge": -0.1, "Si 2p shift, eV": {"HSE06": -0.42, "r²SCAN": -0.41, "PBEsol": -0.36}, "parts_of_PBEsol's_shift_eV": {"initial_state": -0.32, "final_state": -0.04}, "change_eV": {"HSE06": -0.41, "r²SCAN": -0.4, "PBEsol": -0.34}, "parts_of_PBEsol's_change_eV": {"initial_state": -0.28, "final_state": -0.06}}, {"atom": "O197", "which": "4.5 Å from the defect's centre", "place": "0.5 Å into the amorphous SiO₂ from interface 1", "bonds_angstrom": {"Si158": 1.609, "Si130": 1.624}, "bond_angles_degrees": [132], "iao_charge": -0.9, "O 1s shift, eV": {"HSE06": -0.85, "r²SCAN": -0.87, "PBEsol": -0.85}, "parts_of_PBEsol's_shift_eV": {"initial_state": 0.0, "final_state": -0.85}, "change_eV": {"HSE06": 0.16, "r²SCAN": 0.16, "PBEsol": 0.15}, "parts_of_PBEsol's_change_eV": {"initial_state": 0.16, "final_state": -0.01}}], "near_atoms_angstrom": {"In259": [0.55, -0.51, -0.65], "H260": [-0.55, 0.51, 0.65], "Si111": [-0.47, 1.96, 1.05], "Si91": [-1.53, -0.82, -2.04], "Si114": [1.28, -2.2, 1.09], "Si94": [2.36, 0.56, -2.0], "O189": [-0.97, -1.08, 2.87], "Si121": [-0.66, -2.57, 2.28], "Si109": [-3.2, -1.36, -0.53], "Si122": [1.51, 2.5, 2.13], "Si101": [-0.87, 3.48, -0.69], "Si130": [-2.43, 1.72, 2.31], "Si120": [-3.79, 0.57, 0.72], "O183": [1.75, 1.51, 3.41], "Si81": [-0.82, -2.64, -3.3], "Si104": [1.72, -3.93, -0.42], "O197": [-2.25, 0.98, 3.74], "Si158": [-1.83, -0.53, 4.12], "Si85": [2.86, -1.38, -3.25]}, "PBEsol's initial-state changes of the near atoms' lines, with no hole, eV": {"Si111 2p": 0.19, "Si91 2p": -0.28, "Si114 2p": -0.22, "Si94 2p": -0.27, "O189 1s": 0.03, "Si121 2p": 0.01, "Si109 2p": 0.02, "Si122 2p": 0.16, "Si101 2p": 0.07, "Si130 2p": 0.1, "Si120 2p": 0.12, "O183 1s": 0.11, "Si81 2p": -0.01, "Si104 2p": -0.02, "O197 1s": 0.16, "Si158 2p": 0.07, "Si85 2p": 0.0}}], "agreement_of_the_functionals_on_the_changes": {"margin": 0.1, "all methods": {"on_each_atom's_sign": {"agree": 3, "disagree": 0}, "on_each_pair's_order": {"agree": 3, "disagree": 0}}, "r²SCAN against HSE06": {"on_each_atom's_sign": {"agree": 3, "disagree": 0}, "on_each_pair's_order": {"agree": 3, "disagree": 0}, "mean_difference": 0.0, "mean_absolute_difference_as_percent_of_the_mean_size": 2.1, "mean_absolute_difference_in_changes_between_atoms_as_percent_of_their_mean_size": 2.5}, "PBEsol against HSE06": {"on_each_atom's_sign": {"agree": 3, "disagree": 0}, "on_each_pair's_order": {"agree": 3, "disagree": 0}, "mean_difference": -0.01, "mean_absolute_difference_as_percent_of_the_mean_size": 17.9, "mean_absolute_difference_in_changes_between_atoms_as_percent_of_their_mean_size": 20.3}}, "median minutes for one hole on 32 CPUs, with each functional starting from the last one's orbitals": {"PBEsol": 4.2, "r²SCAN": 5.2, "HSE06": 20.6}, "run_times": ["single points of the ground state in VASP, in PBEsol, then r²SCAN, then HSE06, 2 runs (258 to 259 atoms): 2,171 to 3,282 s each on 32 vCPUs (AMD EPYC, Intel Xeon).", "single points with a core hole in VASP, in PBEsol, then r²SCAN, then HSE06, 14 runs (258 to 259 atoms): 916 to 2,900 s each on 32 vCPUs (AMD EPYC, Intel Xeon)."]}